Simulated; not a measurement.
{"series": "The ions of MoF2X2, in the gas", "what_changes": "the ligand X", "about": "These values are gathered from the members' own records, and the series may have further members that aren't given here. A pair of members is compared in the methods that have both. The methods disagree on it if two put it in opposite orders, each by more than any stated margin, and it's otherwise too close to tell if one is within that margin. Signs are counted likewise. A percentage is null where the mean size is within the margin. Agreement between methods doesn't show that they're right.", "quantities": [{"quantity": "the vertical ionisation energy, in eV", "methods_and_checks": ["Single points in PySCF, in a triple-zeta basis with diffuse functions (quadruple zeta for CCSD(T)), on ωB97X-D3(BJ) structures, with a shared spin–orbit shift and, unless the value is vertical, zero-point energy. A member may never have been made. The check that follows covers only the members that are marked as within it. On 24 measured vertical ionisation energies of transition metals' compounds (d⁰ and d¹⁰ halides and oxides, metallocenes and two carbonyls), ωB97M-V is off by a mean of 0.22 eV (2.3%), which passes the limit of 5% that was set beforehand, as do its trends."], "members": [{"member": "MoCp2F2 (X = Cp)", "ωB97M-V": 6.71, "PBE0-D3(BJ)": 6.58, "r²SCAN-D4": 6.5, "B2GP-PLYP-D3(BJ)": 6.6}, {"member": "MoH2F2 (X = H)", "note": "The singlet of MoH2F2 lies too close to its triplet to be sure of its spin.", "ωB97M-V": 9.52, "PBE0-D3(BJ)": 9.53, "r²SCAN-D4": 9.34, "B2GP-PLYP-D3(BJ)": 9.44, "CCSD(T)": 9.44}, {"member": "MoF2Cl2 (X = Cl)", "ωB97M-V": 9.52, "PBE0-D3(BJ)": 9.39, "r²SCAN-D4": 9.05, "B2GP-PLYP-D3(BJ)": 9.17, "CCSD(T)": 9.3}], "agreement": {"margin": 0.05, "all methods": {"on_each_member's_sign": {"agree": 3, "disagree": 0}, "on_each_pair's_order": {"agree": 2, "disagree": 0, "too_close_to_tell": 1}}, "PBE0-D3(BJ) against ωB97M-V": {"on_each_member's_sign": {"agree": 3, "disagree": 0}, "on_each_pair's_order": {"agree": 2, "disagree": 0, "too_close_to_tell": 1}, "mean_difference": -0.0833, "mean_absolute_difference_as_percent_of_the_mean_size": 1.0, "mean_absolute_difference_in_changes_between_members_as_percent_of_their_mean_size": 5.0}, "r²SCAN-D4 against ωB97M-V": {"on_each_member's_sign": {"agree": 3, "disagree": 0}, "on_each_pair's_order": {"agree": 2, "disagree": 0, "too_close_to_tell": 1}, "mean_difference": -0.287, "mean_absolute_difference_as_percent_of_the_mean_size": 3.3, "mean_absolute_difference_in_changes_between_members_as_percent_of_their_mean_size": 10.3}, "B2GP-PLYP-D3(BJ) against ωB97M-V": {"on_each_member's_sign": {"agree": 3, "disagree": 0}, "on_each_pair's_order": {"agree": 2, "disagree": 0, "too_close_to_tell": 1}, "mean_difference": -0.18, "mean_absolute_difference_as_percent_of_the_mean_size": 2.1, "mean_absolute_difference_in_changes_between_members_as_percent_of_their_mean_size": 9.6}, "CCSD(T) against ωB97M-V": {"on_each_member's_sign": {"agree": 2, "disagree": 0}, "on_each_pair's_order": {"agree": 0, "disagree": 0, "too_close_to_tell": 1}, "mean_difference": -0.15, "mean_absolute_difference_as_percent_of_the_mean_size": 1.6, "mean_absolute_difference_in_changes_between_members_as_percent_of_their_mean_size": null}}}, {"quantity": "the adiabatic ionisation energy, in eV", "methods_and_checks": ["Single points in PySCF, in a triple-zeta basis with diffuse functions (quadruple zeta for CCSD(T)), on ωB97X-D3(BJ) structures, with a shared spin–orbit shift and, unless the value is vertical, zero-point energy. A member may never have been made. Each ion has the lowest form that any start reached. Other isomers weren't searched for, and may lie lower. The check that follows covers only the members that are marked as within it. On 23 measured adiabatic ionisation energies of transition metals' compounds (small oxides, carbonyls, Cp compounds and three monofluorides), ωB97M-V is off by a mean of 0.22 eV (2.9%), which passes the limit of 5% that was set beforehand, as do its trends."], "members": [{"member": "MoCp2F2 (X = Cp)", "ωB97M-V": 6.38, "PBE0-D3(BJ)": 6.25, "r²SCAN-D4": 6.17, "B2GP-PLYP-D3(BJ)": 6.29}, {"member": "MoH2F2 (X = H)", "note": "MoH2F2⁺ has 1 new H–H contact at a bonding distance (0.89 Å). So this value isn't comparable with an intact ion's. The singlet of MoH2F2 lies too close to its triplet to be sure of its spin.", "ωB97M-V": 8.88, "PBE0-D3(BJ)": 9.01, "r²SCAN-D4": 9.06, "B2GP-PLYP-D3(BJ)": 8.92, "CCSD(T)": 8.95}, {"member": "MoF2Cl2 (X = Cl)", "ωB97M-V": 9.19, "PBE0-D3(BJ)": 9.06, "r²SCAN-D4": 8.82, "B2GP-PLYP-D3(BJ)": 8.94, "CCSD(T)": 9.06}], "agreement": {"margin": 0.05, "all methods": {"on_each_member's_sign": {"agree": 3, "disagree": 0}, "on_each_pair's_order": {"agree": 2, "disagree": 1}}, "PBE0-D3(BJ) against ωB97M-V": {"on_each_member's_sign": {"agree": 3, "disagree": 0}, "on_each_pair's_order": {"agree": 2, "disagree": 0, "too_close_to_tell": 1}, "mean_difference": -0.0433, "mean_absolute_difference_as_percent_of_the_mean_size": 1.6, "mean_absolute_difference_in_changes_between_members_as_percent_of_their_mean_size": 9.3}, "r²SCAN-D4 against ωB97M-V": {"on_each_member's_sign": {"agree": 3, "disagree": 0}, "on_each_pair's_order": {"agree": 2, "disagree": 1}, "mean_difference": -0.133, "mean_absolute_difference_as_percent_of_the_mean_size": 3.1, "mean_absolute_difference_in_changes_between_members_as_percent_of_their_mean_size": 19.6}, "B2GP-PLYP-D3(BJ) against ωB97M-V": {"on_each_member's_sign": {"agree": 3, "disagree": 0}, "on_each_pair's_order": {"agree": 2, "disagree": 0, "too_close_to_tell": 1}, "mean_difference": -0.1, "mean_absolute_difference_as_percent_of_the_mean_size": 1.6, "mean_absolute_difference_in_changes_between_members_as_percent_of_their_mean_size": 10.3}, "CCSD(T) against ωB97M-V": {"on_each_member's_sign": {"agree": 2, "disagree": 0}, "on_each_pair's_order": {"agree": 1, "disagree": 0}, "mean_difference": -0.03, "mean_absolute_difference_as_percent_of_the_mean_size": 1.1, "mean_absolute_difference_in_changes_between_members_as_percent_of_their_mean_size": 64.5}}}, {"quantity": "the adiabatic electron affinity, in eV", "methods_and_checks": ["Single points in PySCF, in a triple-zeta basis with diffuse functions (quadruple zeta for CCSD(T)), on ωB97X-D3(BJ) structures, with a shared spin–orbit shift and, unless the value is vertical, zero-point energy. A member may never have been made. Each ion has the lowest form that any start reached. Other isomers weren't searched for, and may lie lower. The check that follows covers only the members that are marked as within it. On 36 measured adiabatic electron affinities of transition metals' compounds (mostly oxides and carbonyls, with only two halides), ωB97M-V is off by a mean of 0.20 eV (9.8%), which passes the limit of 12% that was set beforehand, as do its trends."], "members": [{"member": "MoCp2F2 (X = Cp)", "note": "MoCp2F2⁻ has 2 stretched or broken Mo–C bonds (3.79, 3.80 Å). So this value isn't comparable with an intact ion's.", "ωB97M-V": 1.14, "PBE0-D3(BJ)": 1.14, "r²SCAN-D4": 1.1, "B2GP-PLYP-D3(BJ)": 0.79}, {"member": "MoH2F2 (X = H)", "note": "The singlet of MoH2F2 lies too close to its triplet to be sure of its spin. The doublet of MoH2F2⁻ lies too close to its quartet to be sure of its spin.", "ωB97M-V": 1.41, "PBE0-D3(BJ)": 1.35, "r²SCAN-D4": 1.29, "B2GP-PLYP-D3(BJ)": 1.36, "CCSD(T)": 1.45}, {"member": "MoF2Cl2 (X = Cl)", "ωB97M-V": 2.69, "PBE0-D3(BJ)": 2.49, "r²SCAN-D4": 2.34, "B2GP-PLYP-D3(BJ)": 2.53, "CCSD(T)": 2.66}], "agreement": {"margin": 0.05, "all methods": {"on_each_member's_sign": {"agree": 3, "disagree": 0}, "on_each_pair's_order": {"agree": 3, "disagree": 0}}, "PBE0-D3(BJ) against ωB97M-V": {"on_each_member's_sign": {"agree": 3, "disagree": 0}, "on_each_pair's_order": {"agree": 3, "disagree": 0}, "mean_difference": -0.0867, "mean_absolute_difference_as_percent_of_the_mean_size": 5.0, "mean_absolute_difference_in_changes_between_members_as_percent_of_their_mean_size": 12.9}, "r²SCAN-D4 against ωB97M-V": {"on_each_member's_sign": {"agree": 3, "disagree": 0}, "on_each_pair's_order": {"agree": 3, "disagree": 0}, "mean_difference": -0.17, "mean_absolute_difference_as_percent_of_the_mean_size": 9.7, "mean_absolute_difference_in_changes_between_members_as_percent_of_their_mean_size": 20.0}, "B2GP-PLYP-D3(BJ) against ωB97M-V": {"on_each_member's_sign": {"agree": 3, "disagree": 0}, "on_each_pair's_order": {"agree": 3, "disagree": 0}, "mean_difference": -0.187, "mean_absolute_difference_as_percent_of_the_mean_size": 10.7, "mean_absolute_difference_in_changes_between_members_as_percent_of_their_mean_size": 19.4}, "CCSD(T) against ωB97M-V": {"on_each_member's_sign": {"agree": 2, "disagree": 0}, "on_each_pair's_order": {"agree": 1, "disagree": 0}, "mean_difference": 0.005, "mean_absolute_difference_as_percent_of_the_mean_size": 1.7, "mean_absolute_difference_in_changes_between_members_as_percent_of_their_mean_size": 5.5}}}, {"quantity": "the peak of the total cross section for ionisation by electrons, in Å²", "methods_and_checks": ["The binary-encounter-Bethe (BEB) model, on PySCF's Hartree–Fock orbitals with its threshold moved to DFT's ionisation energy, or on G₀W₀'s levels from ωB97X-D3(BJ). Both have core potentials beyond Ne. On 1 measured peak cross section of a transition metal's compound, BEB on Hartree–Fock's levels is off by 0.30 Å² (2.0%), but that is too few to judge."], "members": [{"member": "MoCp2F2 (X = Cp)", "BEB on Hartree–Fock's levels": 27.2, "BEB on G₀W₀'s levels": 31.9}, {"member": "MoH2F2 (X = H)", "note": "The singlet of MoH2F2 lies too close to its triplet to be sure of its spin.", "BEB on Hartree–Fock's levels": 6.8, "BEB on G₀W₀'s levels": 8.12}, {"member": "MoF2Cl2 (X = Cl)", "BEB on Hartree–Fock's levels": 11.3, "BEB on G₀W₀'s levels": 13.3}], "agreement": {"BEB on G₀W₀'s levels against BEB on Hartree–Fock's levels": {"on_each_member's_sign": {"agree": 3, "disagree": 0}, "on_each_pair's_order": {"agree": 3, "disagree": 0}, "mean_difference": 2.67, "mean_absolute_difference_as_percent_of_the_mean_size": 17.7, "mean_absolute_difference_in_changes_between_members_as_percent_of_their_mean_size": 16.6}}}, {"quantity": "the mean static electronic polarisability, in Å³", "methods_and_checks": ["ωB97M-V without its VV10 term, in PySCF, with all electrons in x2c-TZVPPall and diffuse functions. The polarisability is the electronic part alone, from the dipole in small static fields. The check that follows covers only the members that are marked as within it. On 16 measured polarisabilities (of hydrides, halides, three metallocenes and OsO4), ωB97M-V is off by a mean of 0.31 Å³ (3.6%), which passes the limit of 6% that was set beforehand, as do its trends."], "members": [{"member": "MoCp2F2 (X = Cp)", "ωB97M-V": 20.5}, {"member": "MoH2F2 (X = H)", "note": "The singlet of MoH2F2 lies too close to its triplet to be sure of its spin.", "ωB97M-V": 6.22}, {"member": "MoF2Cl2 (X = Cl)", "ωB97M-V": 10.2}]}]}